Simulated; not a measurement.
{"material": "amorphous Sr₀.₇Nb₀.₃O₁.₄₅ on GaN", "family": "amorphous insulators on GaN and silicon carbide", "design": {"channel": "GaN", "host": "Sr", "guest": "Nb", "share": 0.3, "nitrogen": 0}, "what": "one cell of amorphous Sr₀.₇Nb₀.₃O₁.₄₅", "formula": "Nb12Sr28O58", "method": "Quenched from the melt with the learned potential PET-MAD, which also gave the vibrations, and relaxed with its cell in r²SCAN (our DFT code). The gap with vibrations is from one snapshot, so its difference from the gap at rest is noisy. A gap is at Γ. It passes over one filled level for every 20 anions, and up to as many empty ones that are spread over fewer than ten atoms. The number of empty levels that are passed over is 2 in r²SCAN, 1 in HSE06, and in dielectric-dependent PBE0 1 at rest and 0 in the snapshot. So those four gaps may not all end on the same level. With no empty level passed over in each, and the same filled ones, the gaps would be 3.38, 4.42, 5.63 and 5.19 eV. Our DFT code is version 0.2.0, and VASP is version 6.6.1, in our patched build r10. PET-MAD gives forces in two ways, as the gradient of its energy and by a quicker direct prediction, which needn't agree with it. This cell was quenched with the gradient, and the glasses in the method's own check against measurements with the direct forces. The optical permittivity is from r²SCAN in VASP.", "check_against_measurements": {"summary": "Barriers for holes were compared with 18 photoemission values from three groups, mostly of simple oxides on GaN. A change of insulator within one group's values was 0.63 eV off, against 1.03 eV for predicting no change, but among the metal oxides alone it was hardly better than predicting no change. Barriers for electrons failed the same check (1.6 eV off, no better than no change), and oxynitrides, the interface's own dipole and the other properties are unchecked.", "properties": {"barrier for holes": {"bar": "missed, with an error in a change of 0.63 eV, where 0.5 was allowed and predicting no change gives 1.03", "least_change_taken_as_resolved": "0.65 eV"}}, "failed": {"barrier for electrons": "an error in a change of 1.63 eV, against a bar of 0.50 and 1.60 for predicting no change"}}, "known_limit": "Against 12 measured cases on GaN and SiC, ten of this method's conduction edges were within about 0.8 eV, as often high as low. MgO's was about 3 eV too low, and that of an oxide of Al and Ti 1.5 eV too high. So a change in the barrier for electrons between insulators was no better than predicting none.", "caveats": ["By our own rule, a cell is partly crystallised if its cations' strongest Bragg peak is over half a perfect crystal's. Glassy ones have 0.15 to 0.4 of it, and some lie between.", "The hybrid's gaps of these glasses can miss those of real films by about 2 eV either way. Silica's is 9.9 eV against a measured 8.9 (Afanas'ev and Stesmans, 2000), and MgO's barriers on GaN are 2.3 eV for holes and 0.1 for electrons, against a measured 1.2 and 2.8 (Supardan and colleagues, 2019)."], "quench_ps": 13.8, "partly_crystallised": false, "density_g_cm3": 4.386, "optical_permittivity_zz": 3.325, "gap_ev": {"r2scan": 3.674, "hse06": 4.633, "dielectric_dependent_pbe0": 5.821, "dielectric_dependent_pbe0_with_vibrations": 5.189}, "cations": {"Nb": {"anions_around": 5.0, "median_bond_angstrom": 1.901}, "Sr": {"anions_around": 5.857, "median_bond_angstrom": 2.532}}, "largest_force_left_ev_angstrom": 0.024, "structure_from_learned_potential": {"lattice_angstrom": [[11.973, 0.0, 0.0], [0.0, 11.973, 0.0], [0.0, 0.0, 11.973]], "sites_fractional": [["O", 0.6598, 0.2271, 0.3842], ["Sr", 0.4765, 0.3336, 0.7086], ["O", 0.8636, 0.1354, 0.5585], ["O", 0.2102, 0.6769, 0.4527], ["Sr", 0.534, 0.3481, 0.126], ["Sr", 0.3182, 0.2938, 0.4044], ["O", 0.3728, 0.8109, 0.2877], ["Sr", 0.3429, 0.0365, 0.6068], ["O", 0.7228, 0.0597, 0.1091], ["O", 0.9495, 0.5, 0.105], ["Nb", 0.5711, 0.1026, 0.4013], ["O", 0.2661, 0.7738, 0.6929], ["Sr", 0.8283, 0.0321, 0.9305], ["O", 0.9211, 0.3417, 0.3531], ["O", 0.4374, 0.8534, 0.5192], ["Nb", 0.8477, 0.7092, 0.5324], ["Nb", 0.1157, 0.9609, 0.9455], ["Sr", 0.3067, 0.7991, 0.0884], ["O", 0.4468, 0.9341, 0.774], ["Sr", 0.0312, 0.4932, 0.4469], ["O", 0.725, 0.7884, 0.4753], ["O", 0.365, 0.5137, 0.8013], ["Sr", 0.7982, 0.2314, 0.2299], ["Nb", 0.7843, 0.1608, 0.6931], ["O", 0.5923, 0.4669, 0.5794], ["O", 0.6299, 0.9867, 0.3063], ["O", 0.9452, 0.7147, 0.1792], ["O", 0.0725, 0.6859, 0.9635], ["O", 0.1681, 0.5035, 0.0927], ["Sr", 0.8562, 0.3798, 0.963], ["Sr", 0.7625, 0.3764, 0.4951], ["O", 0.5246, 0.1524, 0.0155], ["Nb", 0.5103, 0.4943, 0.4436], ["O", 0.7285, 0.3727, 0.1205], ["O", 0.7281, 0.0292, 0.7504], ["O", 0.2216, 0.9087, 0.4381], ["O", 0.8733, 0.2041, 0.8138], ["O", 0.4001, 0.7132, 0.9283], ["O", 0.1786, 0.4134, 0.3438], ["Sr", 0.2921, 0.5765, 0.6149], ["Sr", 0.3733, 0.0799, 0.9008], ["Nb", 0.3236, 0.7898, 0.435], ["Nb", 0.4703, 0.5284, 0.9248], ["O", 0.6795, 0.7293, 0.1822], ["O", 0.4883, 0.1425, 0.2365], ["O", 0.5029, 0.7156, 0.7174], ["Sr", 0.7891, 0.5617, 0.2238], ["O", 0.0893, 0.5738, 0.6957], ["Sr", 0.0702, 0.3512, 0.1929], ["Sr", 0.3144, 0.021, 0.2805], ["O", 0.8592, 0.5182, 0.8148], ["O", 0.167, 0.6972, 0.1983], ["O", 0.4264, 0.5286, 0.0744], ["O", 0.4168, 0.1164, 0.4412], ["O", 0.5174, 0.3832, 0.9124], ["O", 0.254, 0.8935, 0.9136], ["O", 0.9873, 0.9678, 0.0512], ["Sr", 0.2976, 0.5474, 0.2495], ["Nb", 0.0541, 0.6249, 0.1054], ["O", 0.609, 0.596, 0.9073], ["O", 0.6494, 0.5223, 0.3741], ["O", 0.3866, 0.4166, 0.5373], ["Nb", 0.9767, 0.4703, 0.7159], ["O", 0.9098, 0.6463, 0.398], ["O", 0.9556, 0.9916, 0.2899], ["Sr", 0.8204, 0.8666, 0.1525], ["O", 0.1819, 0.976, 0.1259], ["Nb", 0.3888, 0.7892, 0.7876], ["Sr", 0.8117, 0.9748, 0.4474], ["O", 0.1458, 0.1466, 0.2781], ["Sr", 0.6019, 0.768, 0.008], ["O", 0.4352, 0.6333, 0.4349], ["O", 0.023, 0.9181, 0.8276], ["O", 0.4811, 0.9307, 0.0908], ["Sr", 0.1857, 0.5296, 0.8924], ["O", 0.6829, 0.2733, 0.6703], ["Sr", 0.0547, 0.7849, 0.3415], ["O", 0.0034, 0.3544, 0.6084], ["Sr", 0.621, 0.8757, 0.6552], ["O", 0.1425, 0.0886, 0.5989], ["O", 0.776, 0.8434, 0.9587], ["O", 0.6297, 0.0401, 0.5295], ["O", 0.7909, 0.7384, 0.6835], ["O", 0.451, 0.4118, 0.3172], ["Sr", 0.5779, 0.7689, 0.3396], ["Sr", 0.0315, 0.1965, 0.4664], ["Sr", 0.6823, 0.5722, 0.7221], ["Nb", 0.5663, 0.0566, 0.1266], ["O", 0.9726, 0.1826, 0.1231], ["Nb", 0.0484, 0.061, 0.1829], ["O", 0.9491, 0.831, 0.5255], ["O", 0.8673, 0.5459, 0.5894], ["O", 0.155, 0.1047, 0.9188], ["Sr", 0.9008, 0.7373, 0.856], ["Sr", 0.1294, 0.2172, 0.75], ["O", 0.0482, 0.393, 0.8355], ["Sr", 0.1024, 0.8967, 0.6351], ["O", 0.3396, 0.1888, 0.741]]}, "structure_after_r2scan": {"lattice_angstrom": [[12.021, 0.611, 0.113], [0.611, 12.086, -0.458], [0.113, -0.458, 11.765]], "sites_fractional": [["O", 0.6785, 0.2077, 0.406], ["Sr", 0.4845, 0.3469, 0.6853], ["O", 0.8833, 0.1075, 0.582], ["O", 0.2193, 0.6674, 0.4305], ["Sr", 0.5347, 0.3865, 0.1156], ["Sr", 0.3483, 0.3006, 0.3939], ["O", 0.3504, 0.7796, 0.2691], ["Sr", 0.3525, 0.0669, 0.627], ["O", 0.7102, 0.0672, 0.1271], ["O", 0.9568, 0.4603, 0.1022], ["Nb", 0.5762, 0.1111, 0.4406], ["O", 0.2974, 0.7967, 0.6488], ["Sr", 0.8302, 0.0461, 0.9511], ["O", 0.9242, 0.3235, 0.3501], ["O", 0.4077, 0.9097, 0.4595], ["Nb", 0.8559, 0.709, 0.5335], ["Nb", 0.1229, 0.9661, 0.9393], ["Sr", 0.273, 0.7515, 0.0645], ["O", 0.4258, 0.9601, 0.7941], ["Sr", 0.0233, 0.4751, 0.4366], ["O", 0.7272, 0.788, 0.4875], ["O", 0.3689, 0.5443, 0.7853], ["Sr", 0.7907, 0.2425, 0.2279], ["Nb", 0.7977, 0.1743, 0.7105], ["O", 0.5931, 0.4807, 0.5803], ["O", 0.6334, 0.9896, 0.3187], ["O", 0.9224, 0.68, 0.0816], ["O", 0.0996, 0.6077, 0.9261], ["O", 0.1788, 0.4466, 0.0784], ["Sr", 0.8376, 0.3983, 0.9497], ["Sr", 0.7687, 0.3788, 0.5001], ["O", 0.498, 0.1873, 0.0962], ["Nb", 0.5152, 0.5122, 0.443], ["O", 0.7264, 0.3827, 0.112], ["O", 0.7214, 0.0732, 0.7808], ["O", 0.1883, 0.8912, 0.4206], ["O", 0.8841, 0.2151, 0.8339], ["O", 0.4176, 0.7357, 0.9134], ["O", 0.1811, 0.3885, 0.333], ["Sr", 0.2692, 0.5926, 0.6128], ["Sr", 0.3844, 0.1277, 0.9311], ["Nb", 0.3166, 0.788, 0.425], ["Nb", 0.4636, 0.5513, 0.9132], ["O", 0.6794, 0.7357, 0.1845], ["O", 0.4599, 0.1229, 0.3096], ["O", 0.5315, 0.7553, 0.7169], ["Sr", 0.7903, 0.5615, 0.2187], ["O", 0.0817, 0.5452, 0.6439], ["Sr", 0.0771, 0.3105, 0.1822], ["Sr", 0.3091, 0.9925, 0.2794], ["O", 0.8627, 0.5367, 0.8105], ["O", 0.1365, 0.6614, 0.1737], ["O", 0.4022, 0.5706, 0.0623], ["O", 0.4589, 0.1922, 0.532], ["O", 0.4845, 0.3958, 0.9093], ["O", 0.2275, 0.8541, 0.8804], ["O", 0.9928, 0.933, 0.032], ["Sr", 0.2785, 0.5326, 0.2479], ["Nb", 0.0554, 0.5729, 0.0694], ["O", 0.6114, 0.5844, 0.9051], ["O", 0.6559, 0.5064, 0.3674], ["O", 0.3928, 0.4445, 0.5261], ["Nb", 0.9774, 0.4657, 0.7099], ["O", 0.9164, 0.6429, 0.382], ["O", 0.9494, 0.9558, 0.2816], ["Sr", 0.8151, 0.8558, 0.1423], ["O", 0.1793, 0.9452, 0.1197], ["Nb", 0.394, 0.8122, 0.7763], ["Sr", 0.8148, 0.9673, 0.4498], ["O", 0.1265, 0.1139, 0.2808], ["Sr", 0.5964, 0.776, 0.0105], ["O", 0.4528, 0.6629, 0.451], ["O", 0.0318, 0.9903, 0.8156], ["O", 0.485, 0.9532, 0.1092], ["Sr", 0.2387, 0.4234, 0.8817], ["O", 0.7014, 0.2949, 0.6813], ["Sr", 0.0554, 0.7669, 0.3388], ["O", 0.9594, 0.3427, 0.6075], ["Sr", 0.6625, 0.8977, 0.7116], ["O", 0.1587, 0.0955, 0.6009], ["O", 0.7563, 0.8601, 0.9415], ["O", 0.6372, 0.0261, 0.5526], ["O", 0.8178, 0.7503, 0.6941], ["O", 0.4554, 0.4322, 0.3089], ["Sr", 0.5766, 0.7949, 0.3527], ["Sr", 0.0325, 0.1842, 0.4705], ["Sr", 0.6873, 0.5981, 0.7136], ["Nb", 0.5595, 0.0665, 0.1732], ["O", 0.9583, 0.1447, 0.1217], ["Nb", 0.0402, 0.0271, 0.1848], ["O", 0.9553, 0.8232, 0.5254], ["O", 0.8563, 0.5523, 0.575], ["O", 0.1829, 0.1014, 0.9527], ["Sr", 0.9164, 0.731, 0.8771], ["Sr", 0.0998, 0.1902, 0.7788], ["O", 0.0532, 0.3876, 0.8202], ["Sr", 0.104, 0.9144, 0.6217], ["O", 0.3142, 0.2337, 0.7841]]}, "run_times": ["r²SCAN and HSE06 on the channel's crystal in our DFT code (4 atoms): 11 s on 16 vCPUs (Intel Xeon).", "melt and quench of the insulator on the channel with PET-MAD, 10 runs (275 atoms): 830 to 1,552 s each on 16 vCPUs (AMD EPYC, Intel Xeon).", "r²SCAN relaxation of the stack in our DFT code, 10 runs (365 atoms): 424 to 785 s each on 16 vCPUs (AMD EPYC, Intel Xeon).", "melt, quench and vibrations of the glass with PET-MAD, on its energy's gradient, 6 runs (98 atoms): 3,499 to 3,611 s each on 4 vCPUs (AMD EPYC).", "r²SCAN relaxation of the glass in our DFT code, 6 runs (98 atoms): 109 to 574 s each on 16 vCPUs (AMD EPYC, Intel Xeon).", "levels of the glass in our DFT code, once with HSE06 and twice with dielectric-dependent PBE0, 6 runs (98 atoms): 248 to 637 s each on 16 vCPUs (AMD EPYC, Intel Xeon)."]}